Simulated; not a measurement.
{"formula": "Zr2GaP", "space_group": "P2_1/m", "property": "plasma frequency and Fermi velocity", "method": {"name": "r²SCAN", "program": "The DFT code and BoltzTraP2 26.3.1", "known_error": "In our tests on 28 metals, its plasma frequencies missed the measured ones by 13% in the median and were mostly too high, most of all in the magnets Fe and FeSn, at 1.7 and 2.6 times the measured."}, "notes": ["BoltzTraP2 interpolated the bands from 2938 irreducible k-points. The sums over the Fermi surface are at 300 K, without spin–orbit coupling. The plasma frequency is Drude's, unscreened. All electrons are taken to have one mean free path λ, which isn't calculated. Correlations that make electrons heavier are left out."], "values": {"plasma_frequency_eV": 3.31, "rms_fermi_velocity_1e5_m_per_s": 5.05, "resistivity_times_mean_free_path_1e-16_ohm_m2": 24.2, "lowest_plasma_frequency_eV": 2.95, "highest_plasma_frequency_eV": 3.61, "resistivity_times_mean_free_path_along_best_axis_1e-16_ohm_m2": 20.2, "resistivity_times_mean_free_path_along_worst_axis_1e-16_ohm_m2": 28.4}, "structure": {"cell": {"a": 5.357, "b": 3.735, "c": 7.568, "beta": 110.22}, "sites": [["Zr", "2e", 0.1993, 0.25, 0.4196], ["Zr", "2e", 0.7298, 0.25, 0.9365], ["Ga", "2e", 0.6167, 0.25, 0.2924], ["P", "2e", 0.1266, 0.25, 0.793]], "relaxed_in": "r²SCAN", "starting_structure": "a calculated one from the Alexandria database"}, "ground_state": {"method": "r²SCAN", "program": "dft", "energy_above_hull_meV_per_atom": 97, "magnetic_order": "none"}, "notes_on_the_results": {"notes": ["The plasma frequency is 3.61 eV along b, 3.32 at 19° from a and 2.95 at 19° from the normal to the ab plane, with a root mean square of 3.31. On their own k-mesh, these sums have 0.29 states per eV and atom at the Fermi level.", "The resistivity times λ is 20.2 × 10⁻¹⁶ Ω m² along b, 25.7 at 17° from a and 28.4 at 17° from the normal to the ab plane, with a harmonic mean of 24.2.", "The remaining notes are on the crystal's structure and ground state.", "The crystal lies 97 meV per atom above another structure of this formula, one built by analogy with a form of La₂GaP, in space group Cmcm."]}, "run_times": {"this_property": ["r²SCAN single point with band energies, 8 runs (8 atoms, 320 k-points): from 8 s (bands at 160 k-points) to 32 s (bands at 1,469 k-points) on 16 vCPUs (Intel Xeon), summing to 2.5 min.", "BoltzTraP2, band interpolation and Boltzmann transport, 4 runs (8 atoms, 6 bands): from 4 s (160 irreducible k-points) to 43 s (2,938 irreducible k-points) on 4 vCPUs (AMD EPYC), summing to 61 s.", "Together these used 45 vCPU-minutes."]}}